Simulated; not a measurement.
{"formula": "Mg30CoCrO32", "space_group": "P4/mmm", "property": "orbital make-up of the electronic states", "method": {"name": "r²SCAN+U (U = 2.3 eV on Co and 1 eV on Cr), with Löwdin's projections of the states", "program": "our DFT code", "known_error": "In our tests on eleven compounds of Cr to Ni, VASP's U, which acts on other orbitals than our DFT code's, gave the d states 1 to 9 points more of the valence edge, in one made the lowest empty state another band's, and moved the d states' centre up by up to 0.4 eV and the anion's p down by up to 0.6 in the five where those were compared, while another choice of orbitals often changes a share by 10 to 60% of itself."}, "notes": ["Our DFT code projects the states on free atoms' orbitals, made orthogonal by Löwdin's method, and our own script averages over energy, so counts and shares are approximate.", "A shell's centre is the mean energy of the middle 80% of its filled states, over all its element's atoms, and its marks are the means around their 10% and 90% points. Its count includes its share of the bonds, so a formally empty shell has one too.", "What a shell has below the lowest energy that is counted, as in the 2s bands of N, O and F, is left out, so its count can be short.", "Energies are from the valence-band top, and states are counted down to −12 eV. A shell may have gaps between its marks, so its centre is a mean and needn't be a level. Weight in a distant band can pull a mark far out, and the centre too.", "The U lowers the filled states of the shell that it acts on and raises the empty ones, so these figures depend on its size.", "The shares of the highest filled and the lowest empty state are means over any states that are degenerate with them. Those within 0.3 eV can differ, since a flatter band nearby can outweigh that state.", "The rest of the states lies in shells that aren't named, such as most elements' outer s, or in no orbital, as between the atoms. Most metals' empty p shells aren't projected on, so their neighbours' counts and shares take in part of that weight.", "The remaining notes are on the crystal's structure and ground state.", "In our tests on oxides, the gap in r²SCAN with a U missed measured ones by 0.5 eV on average, and was about as often too wide as too narrow.", "r²SCAN+U can choose the wrong magnetic order, or give one to a crystal that really has none."], "caution": "The crystal's structure or ground state is in some doubt; see the notes after the results.", "values": {"filled_shells": {"Co 3d": {"electrons_per_atom": 7.9, "centre_eV": -0.73, "lower_mark_eV": -3.6, "upper_mark_eV": 0.0}, "Cr 3d": {"electrons_per_atom": 4.1, "centre_eV": -4.86, "lower_mark_eV": -7.8, "upper_mark_eV": -3.0}, "O 2p": {"electrons_per_atom": 5.5, "centre_eV": -5.34, "lower_mark_eV": -7.3, "upper_mark_eV": -4.0}}, "shares_within_0.3_eV_of_the_valence_band_top_percent": {"Co 3d": 92, "O 2p": 6, "the rest": 2}, "shares_within_0.3_eV_of_the_conduction_band_bottom_percent": {"Cr 3d": 67, "O 2p": 24, "the rest": 9}, "shares_of_the_highest_filled_state_percent": {"Co 3d": 92, "O 2p": 6, "the rest": 2}, "shares_of_the_lowest_empty_state_percent": {"Cr 3d": 67, "O 2p": 22, "the rest": 10}, "other_spins_edge_below_the_valence_band_top_eV": 0.78, "other_spins_edge_above_the_conduction_band_bottom_eV": 0.75, "top_and_bottom_have_opposite_spins": true}, "structure": {"cell": {"a": 8.418, "c": 8.413}, "sites": [["Mg", "1a", 0, 0, 0], ["Mg", "1c", 0.5, 0.5, 0], ["Mg", "2e", 0, 0.5, 0.5], ["Mg", "2f", 0, 0.5, 0], ["Mg", "4j", 0.2487, 0.2487, 0], ["Mg", "4k", 0.2452, 0.2452, 0.5], ["Mg", "8s", 0.2468, 0, 0.2522], ["Mg", "8t", 0.2475, 0.5, 0.2491], ["Co", "1b", 0, 0, 0.5], ["Cr", "1d", 0.5, 0.5, 0.5], ["O", "2g", 0, 0, 0.2382], ["O", "2h", 0.5, 0.5, 0.2577], ["O", "4i", 0, 0.5, 0.2497], ["O", "4l", 0.2525, 0, 0], ["O", "4m", 0.264, 0, 0.5], ["O", "4n", 0.2527, 0.5, 0], ["O", "4o", 0.2596, 0.5, 0.5], ["O", "8r", 0.2507, 0.2507, 0.2507]], "relaxed_in": "r²SCAN+U (U = 2.3 eV on Co and 1 eV on Cr)", "starting_structure": "a calculated one from the Materials Project"}, "ground_state": {"method": "r²SCAN+U", "program": "our DFT code", "energy_above_hull_meV_per_atom": 29, "magnetic_order": "ferromagnetic", "kind_of_order_is_decided_in_this_method": false}, "notes_on_the_results": {"notes": ["The remaining notes are on the crystal's structure and ground state.", "The lowest calculated mixture of competing phases rests on the fitted energy of Co, with which that metal's compounds are usually off by 0.1 eV for each of its atoms, and seldom by over 0.3. Alloys and other metal-rich compounds of Co are left out in r²SCAN+U, and one of them might lower the mixture.", "The magnetic order is undecided, since the lowest states are too close to rank with confidence."]}, "run_times": {"this_property": ["Our DFT code, r²SCAN+U single point with density of states (64 atoms, 4×4×4 k-mesh, 7×7×7 k-mesh for the density of states, spin-polarised): 8.4 min on 16 vCPUs (Intel Xeon)."]}}